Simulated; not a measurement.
{"formula": "Li3TaO4", "space_group": "C2/c", "property": "point defect", "of": {"defect": "interstitial Li"}, "method": {"name": "DD-RSH-CAM supercell at one k-point, with the atoms held where r²SCAN left them after a search in PBEsol, and corrected for its size", "program": "VASP 6.6.1, with our DFT code for the band gap and the permittivities, and pydefect 0.10.1 for the correction", "known_error": "This sort of defect wasn't checked systematically, but donors' levels deeper than 0.1 eV were 0.4 eV from measured ones on average, and anion vacancies' 0.2 eV."}, "notes": ["Charges from +1 to −3 were calculated, in a supercell of 128 atoms whose images lie 9.3 Å apart. There, at one mean-value k-point, away from Γ, VASP relaxed twelve defect structures with PBEsol, and then, with r²SCAN, the best at each charge that the defect held. A relaxation stops, often at its first step in the second functional, once it is predicted to gain under 4 meV more in the first or 8 meV in the second, and that gain is counted. One that runs out of steps may have up to 50 meV left. The size correction (after Kumagai and Oba) uses a static permittivity of 14 to 21 by axis.", "Each charge's spin was chosen in PBEsol, at a k-point that splits degenerate levels, so a higher one may be the true one. Only its likeliest places were calculated, so a lower one may have been missed. Only the nearest neighbours are listed, so longer bonds may be left out.", "The remaining notes are on the crystal's structure and ground state.", "In a wide-gap oxide of Ti, V, Nb, Ta, Mo or W, the gap in r²SCAN is typically 0 to 15% below the measured edge of absorption, by our tests."], "caution": "Some of these results are doubtful; see the notes after them.", "structure": {"cell": {"a": 8.478, "b": 8.494, "c": 9.28, "beta": 117.06}, "sites": [["Li", "8f", 0.0413, 0.1023, 0.1251], ["Li", "8f", 0.1809, 0.3767, 0.3637], ["Li", "8f", 0.1869, 0.1186, 0.8862], ["Ta", "8f", 0.0796, 0.3583, 0.6248], ["O", "8f", 0.0578, 0.3904, 0.1126], ["O", "8f", 0.0606, 0.1372, 0.6179], ["O", "8f", 0.1657, 0.3762, 0.8625], ["O", "8f", 0.1956, 0.1249, 0.3678]], "relaxed_in": "r²SCAN", "starting_structure": "a measured one from the Crystallography Open Database"}, "values": {"host_band_gap_eV": 7.95, "stable_charges": null, "transition_levels": null}, "ground_state": {"method": "r²SCAN", "program": "our DFT code", "energy_above_hull_meV_per_atom": 0, "magnetic_order": "none"}, "notes_on_the_results": {"notes": ["VASP then ran DD-RSH-CAM on six of the defect's structures and on the perfect cell, with the atoms held. Those are the states that were stable in r²SCAN or might become so, and the hybrid hasn't tested any other charge. The valence-band top is the perfect cell's highest level, moved by r²SCAN's step from its k-point to the true top, and the gap of 7.9 eV is DD-RSH-CAM's by our DFT code. These values leave out spin–orbit coupling, which narrows the ground state's gap by 0.05 eV. DD-RSH-CAM's share of exact exchange falls from 100% at short range to 28% at long range, which is the inverse of the crystal's electronic permittivity, and is half way between at 0.3 Å. Where a band edge is made of d levels whose shell isn't full, DD-RSH-CAM's gap can be far too wide: by 1 to 3 eV in the monoxides from MnO to NiO (Liu et al., 2020, J. Phys.: Condens. Matter 32, 015502). In our tests it is 0.7 eV too wide in TiO₂, whose shell is empty, and in LiCoO₂, whose cobalt has no moment, it is 6.5 eV where HSE06 gives 4.2.", "The study in r²SCAN has these doubts. The closed shell at a charge of −1 came out unstable beside a stable open one, from whose structure it wasn't started. So a lower form or spin of it may have been missed, and its energy and levels aren't settled. A charge more negative than 0 would be unusual for this defect, and isn't counted. By this method an electron also traps itself in the perfect crystal, by 1.01 eV, so no more than the rest of its depth binds it to the defect. Whether a charge more negative than −1 is stable isn't known, since that turns on an energy that this method can't give. The hybrid ran only on its structures, so a level beside a charge of −1 and −2 isn't settled here either.", "As the Fermi level rises through the gap, the defect's charge seems to go from +1 to −2, then −3. (+1/−2) isn't settled, and came out 6.50 eV above the valence-band top and 1.45 eV below the conduction-band bottom. It takes more than one electron at once (negative U), and there the charge 0 lies 0.09 eV higher and −1 lies 0.22 eV higher. (−2/−3) isn't settled, and came out 6.90 eV above the valence-band top and 1.05 eV below the conduction-band bottom.", "Counting from the valence-band top, the study from r²SCAN's energies, in HSE06's gap of 6.2 eV, has (+1/0) at 4.98 eV; (0/−2) unsettled at 5.59 eV; (−2/−3) at 5.81 eV. That puts (+1/0) 1.24 eV and (−2/−3) 0.40 eV below HSE06's conduction-band bottom. That study's energy at a charge of 0 isn't plain r²SCAN's, whose self-interaction tends to spread a carrier. The trapped electron's energy is taken from its orbital, as calculated in the same structure without that carrier. Not all of that study's levels are settled.", "At a charge of +1, it has 4 O at 1.86 to 1.88 Å and 4 Li at 2.17 Å. At a charge of −2, with one unpaired electron and 79% of the atoms' spin on two Ta, it has 4 O at 1.86 to 1.91 Å and 2 Li at 2.22 Å. At a charge of −3, with two unpaired electrons and 82% of the atoms' spin on three Ta, it has 4 O at 1.85 to 1.91 Å and 2 Li at 2.22 Å.", "At a charge of −2, DD-RSH-CAM leaves a force of 1.0 eV/Å, net of any in the perfect cell, on an atom, so that state might gain up to some tenths of an eV by relaxing. With self-interaction taken out, the study in r²SCAN traps an electron 1.24 eV from the conduction-band bottom, at a charge of 0. Methods can differ by half an eV or more on such a carrier, even on one structure.", "At a charge of −2 or −3 the defect has more electrons than its kind usually holds. The extra electrons may be trapped on the host's atoms beside it, and no run shows whether they would be lower if trapped far away."]}, "run_times": {"this_property": ["Our DFT code, r²SCAN DFPT permittivity and Born charges with their ground state (32 atoms, 32 k-points, further k-points of its own for the field's response): 11 s on 16 vCPUs (AMD EPYC).", "Our DFT code, RPA@r²SCAN dielectric matrix at one q-point with its ground state (32 atoms, 2 k-points, 1,241 empty bands, 150 eV screening cutoff): 23 s on 16 vCPUs (AMD EPYC).", "Our DFT code, DD-RSH-CAM single point (32 atoms, 18 k-points): 42 s on 16 vCPUs (AMD EPYC).", "Our DFT code, DD-RSH-CAM's screened stand-in single point with band energies (32 atoms, 18 k-points, bands at 3 k-points): 95 s on 16 vCPUs (AMD EPYC).", "Our DFT code, r²SCAN single point (32 atoms, 32 k-points): 11 s on 4 vCPUs (AMD EPYC).", "Our DFT code, HSE06 single point with band energies (32 atoms, 18 k-points, bands at 3 k-points): 64 s on 16 vCPUs (AMD EPYC).", "Our DFT code, r²SCAN single point with band energies (32 atoms, 72 k-points, bands at 4 k-points): 7 s on 16 vCPUs (AMD EPYC).", "Our DFT code, r²SCAN DFPT Γ-point phonons, permittivity and Born charges with their ground state (32 atoms, 32 k-points, further k-points of its own for the field's response): 52 s on 16 vCPUs (AMD EPYC).", "pydefect, finite-size charge corrections, 23 runs: 2 to 5 s each on 4 vCPUs, summing to 81 s.", "Its runs, timed or not, include those on the perfect crystal, and the semilocal search for the defect's structures."]}}